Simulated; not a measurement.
{"formula": "Zr2C", "space_group": "Pnma", "property": "relaxed structure and formation energy", "method": {"name": "r²SCAN", "program": "dft", "known_error": "On alloys and other crystals with few anions or none in our tests, it missed measured formation enthalpies by 0.05 eV per atom and volumes by 1.5% on average. Its competing phases and elements may have used any of our builds. Put on one zero, their energies agreed within 0.13 meV per atom in nine of ten, but about one magnetic run in fifty ended in another state."}, "notes": ["The hull is built from a list of measured and predicted phases of these elements, in the same method. Most of those were relaxed by a learned potential and then loosely by DFT, which in a few left the potential's cell as it was.", "In our tests the cohesive energies of 22 transition metals missed by 0.4 eV per atom on average, and a compound carries its elements' errors in proportion.", "The states at the Fermi level are averaged over about 0.1 eV.", "A label such as Zr1 counts that element's sites, in the structure's order.", "The formation energy is relative to ω-Zr (lower in r²SCAN than its usual form) and graphite."], "values": {"formation_energy_eV_per_atom": -0.687, "energy_above_hull_meV_per_atom": 54, "cohesive_energy_eV_per_atom": 7.02, "band_gap_eV": 0.0, "states_at_fermi_level_per_eV_per_atom": 0.68, "unenhanced_sommerfeld_coefficient_mJ_per_K2_per_mol_of_atoms": 1.61, "density_g_per_cm3": 6.21, "volume_Å3_per_atom": 17.33, "magnetic_order": "none", "dimensions_of_bonding": 3, "is_polar": false, "nearest_neighbours_Å": {"Zr–C": 2.29}, "neighbours": {"Zr1": "3 C (1 at 2.29 and 2 at 2.31 Å) and 11 Zr at 3.15 to 3.40 Å", "Zr2": "3 C (1 at 2.30 and 2 at 2.32 Å) and 11 Zr at 3.15 to 3.39 Å", "C": "6 Zr at 2.29 to 2.32 Å [CZr₆ octahedron, angles 86 to 94°]"}, "lowest_mixture_of_other_formulas": [{"formula": "Zr3C2", "space_group": "Fddd", "share_of_atoms": 0.833, "formation_energy_eV_per_atom": -0.885, "structure_is_from": "OQMD"}, {"formula": "Zr", "share_of_atoms": 0.167}], "energy_above_that_mixture_meV_per_atom": 51}, "structure": {"cell": {"a": 11.012, "b": 3.394, "c": 5.564}, "sites": [["Zr", "4c", 0.0172, 0.25, 0.2377], ["Zr", "4c", 0.2317, 0.25, 0.8644], ["C", "4c", 0.3726, 0.25, 0.5582]], "relaxed_in": "r²SCAN", "before_relaxation": {"source": "a calculated one from the Alexandria database", "space_group": "Pnma", "cell": {"a": 10.902, "b": 3.362, "c": 5.662}, "sites": [["Zr", "4c", 0.0057, 0.25, 0.2365], ["Zr", "4c", 0.244, 0.25, 0.9108], ["C", "4c", 0.3742, 0.25, 0.5815]]}}, "notes_on_the_results": {"notes": ["DFT reaches this structure both by itself and after a learned potential has taken the relaxation's first steps. No distortion of lower symmetry was looked for, except any that an order of spins or orbitals brings, so the crystal may be unstable against one.", "Through its 3 C, Zr1 shares edges with 3 Zr, and corners with 9 Zr (Zr–C–Zr 91 to 178°). Through its 3 C, Zr2 shares an edge with 1 Zr, and corners with 13 Zr (Zr–C–Zr 91 to 178°).", "The crystal lies 54 meV per atom above another structure of this formula, one built by analogy with a form of Ti₂C, in space group Fd-3m. That structure has a formation energy of −0.741 eV per atom and 17.5 Å³ per atom, and is listed with 12 atoms in its primitive cell. On its own mesh of k-points, that structure's gap is zero in r²SCAN.", "No lower state came from starting with parallel or opposed spins."]}, "run_times": {"relaxation_and_ground_state": ["The learned potential PET-MAD, first guess at the structure, which DFT may not use (12 atoms): 15 s on 4 vCPUs (AMD EPYC).", "r²SCAN single point, 10 runs (12 atoms): from 11 s (160 k-points, light settings) to 48 s (160 k-points, spin-polarised, light settings) on 4 vCPUs (AMD EPYC), summing to 5.0 min.", "r²SCAN single point, 2 runs (12 atoms): 9 s (462 k-points) and 11 s (160 k-points, spin-polarised, light settings) on 16 vCPUs (AMD EPYC).", "r²SCAN relaxation (12 atoms, 216 k-points, 9 steps): 15 s on 16 vCPUs (AMD EPYC).", "r²SCAN relaxation (12 atoms, 72 k-points, 7 steps): 12 s on 4 vCPUs (AMD EPYC).", "r²SCAN single point with band energies (12 atoms, 216 k-points, bands at 203 k-points): 11 s on 16 vCPUs (AMD EPYC).", "Together these used 34 vCPU-minutes."]}}